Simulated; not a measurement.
{"material": "amorphous Ge₂₈As₂₇Te₂₆S₁₉", "nominal_atomic_percent": {"As": 27.0, "Ge": 28.0, "S": 19.0, "Te": 26.0}, "how_its_cells_were_made": "A learned potential (a NEP) cooled 6 melts of about 100 atoms (starting temperature 1200 K) at 0.7 K/ps, under 0.3 GPa, and another, PET-MAD, annealed them. VASP, in r²SCAN+rVV10 without spin, then relaxed each glass's atoms and volume at 0 K. The melts were cooled under a load, which was chosen to bring six trial glasses near their measured densities. So fast a quench leaves more disorder than a real glass has, and the composition may really crystallise or unmix.", "cell": "Number 6 of 6. One cell's values scatter about the glass's.", "atoms_in_the_cell": {"As": 28, "Ge": 29, "S": 20, "Te": 27}, "structure": {"method": "A learned potential's quench, last relaxed in r²SCAN+rVV10 by our DFT code.", "cubic_cell_side_angstrom": 14.425, "positions_angstrom": {"As": [[2.7, 13.49, 14.38], [9.73, 3.17, 2.59], [9.85, 8.98, 6.78], [12.51, 9.68, 0.63], [13.47, 13.83, 7.59], [11.58, 3.54, 0.83], [8.92, 7.73, 9.24], [4.36, 12.25, 2.48], [7.99, 6.32, 4.95], [13.01, 1.68, 6.75], [11.76, 2.71, 8.66], [0.93, 12.09, 13.26], [11.11, 8.91, 11.78], [10.81, 0.19, 2.64], [2.49, 5.24, 3.67], [7.86, 12.51, 8.8], [6.49, 13.14, 12.39], [7.69, 9.79, 5.92], [5.53, 6.18, 4.85], [7.72, 8.53, 3.8], [2.51, 11.03, 11.62], [2.57, 12.75, 9.79], [7.42, 11.32, 10.92], [9.19, 5.28, 8.55], [13.98, 8.49, 3.61], [10.08, 8.78, 3.05], [11.59, 5.09, 7.9], [12.0, 7.61, 13.69]], "Ge": [[6.71, 13.0, 2.44], [6.68, 5.58, 0.08], [0.82, 1.86, 14.16], [9.7, 11.18, 2.73], [8.23, 5.08, 2.84], [0.69, 3.97, 2.58], [11.81, 13.45, 9.38], [2.71, 1.26, 5.92], [4.0, 6.66, 11.37], [9.84, 11.21, 7.93], [9.5, 14.28, 9.42], [1.02, 4.71, 12.23], [5.18, 6.45, 7.29], [12.71, 1.66, 2.03], [5.4, 3.74, 5.44], [0.49, 14.18, 9.61], [3.15, 12.55, 6.01], [1.46, 5.81, 5.81], [4.64, 2.15, 13.11], [0.91, 2.33, 7.33], [14.04, 7.59, 12.43], [13.59, 10.79, 6.5], [8.3, 2.09, 0.84], [8.76, 11.79, 4.9], [13.71, 6.9, 5.5], [6.47, 7.59, 9.15], [4.31, 12.14, 13.04], [8.13, 2.77, 10.2], [1.05, 7.56, 9.35]], "S": [[9.77, 4.43, 10.53], [1.83, 13.92, 4.79], [11.55, 11.2, 9.37], [13.98, 3.16, 12.9], [6.18, 4.57, 2.04], [11.19, 9.45, 4.94], [0.48, 10.23, 4.7], [13.94, 0.35, 0.66], [3.67, 2.61, 4.4], [9.26, 0.96, 11.32], [1.3, 6.55, 13.51], [1.3, 4.52, 7.64], [14.17, 2.26, 3.66], [7.39, 13.49, 4.5], [10.31, 12.67, 6.27], [8.17, 11.79, 1.22], [2.11, 3.15, 0.99], [1.4, 1.8, 9.45], [6.15, 6.04, 10.74], [2.21, 0.71, 12.82]], "Te": [[5.26, 0.54, 10.98], [7.35, 3.42, 13.11], [3.31, 3.98, 11.25], [5.14, 3.94, 8.03], [4.52, 6.82, 14.01], [11.15, 11.06, 13.32], [13.12, 14.09, 11.48], [6.07, 0.89, 1.42], [10.16, 0.43, 0.07], [2.91, 7.74, 6.87], [8.72, 7.81, 11.84], [11.74, 5.19, 5.28], [4.53, 10.39, 0.62], [5.41, 9.94, 9.76], [13.35, 8.22, 7.72], [8.89, 6.73, 0.79], [14.34, 9.65, 10.87], [9.48, 1.77, 7.63], [4.54, 14.39, 7.24], [4.39, 10.75, 4.59], [0.79, 10.02, 0.4], [13.67, 5.69, 10.58], [1.81, 11.11, 7.85], [13.14, 5.47, 1.79], [7.59, 2.68, 4.82], [12.05, 12.3, 2.46], [1.87, 7.58, 2.69]]}}, "density": {"method": "The volume that VASP's r²SCAN+rVV10 gave after the learned potential's quench.", "known_error": "It was about 4% under the measured density in 32 chalcogenide glasses and films.", "g_per_cm3": 4.59}, "thermal_conductivity": {"method": "Calculated by the harmonic theory of Allen and Feldman, in r²SCAN+rVV10 without spin, by our plane-wave PAW DFT code. That relaxed the cell's atoms again at its volume, to 0.003 eV/Å, and found its force constants by perturbation theory, at 300 eV and Γ. They were interpolated to 4×4×4 wavevectors, with the long-ranged forces of the Born charges. A mode's diffusivity sums its couplings to the others by the heat flux, and we gave that sum's delta function a Gaussian's standard deviation of 0.43 meV, which is four spacings of the lower half of the modes. The modes have Bose–Einstein statistics, and the structure is frozen at every temperature. Anharmonicity, the long free paths of sound waves, any electrons' heat and a film's interfaces are left out.", "known_error": "It usually reads low, and it failed its check on changes. For about 35 chalcogenide glasses and films at room temperature, it gave a median of about 0.75 of the measured value, and 0.6 to 1.15 for eight in ten. Most bulk selenides read about 0.7, as did Ge₂Sb₂Te₅, the best-measured film, while one laboratory's films and two Te-rich glasses mostly read high. It followed the changes among bulk Ge–Ga–Se glasses, but among like tellurides it did worse than assuming none. Other temperatures are unchecked, and many such glasses soften or crystallise below 600 K.", "at_300_k_w_per_m_k": 0.155, "along_x_y_and_z_at_300_k_w_per_m_k": [0.146, 0.174, 0.145], "by_temperature_w_per_m_k": {"100 K": 0.14, "150 K": 0.149, "200 K": 0.152, "250 K": 0.154, "300 K": 0.155, "400 K": 0.156, "500 K": 0.157, "600 K": 0.157}}, "dielectric_response": {"method": "Perturbation theory in r²SCAN+rVV10 by our DFT code, on one shifted k-point, with the ions' part from the harmonic modes at Γ. One soft mode can dominate that part in a cell.", "known_error": "These weren't checked against measurements, and defect levels in a quenched cell's gap can inflate them. In 99 chalcogenide cells the electronic constant was a median 6% above that of a method in VASP, and the static one 9%. In this cell, the program warned that the k-points may be too few for this response.", "electronic_dielectric_constant": 11.5, "static_dielectric_constant": 16.3, "mean_born_charges_e": {"As": 0.28, "Ge": 2.23, "S": -2.05, "Te": -1.17}}, "run_times": ["r²SCAN+rVV10 relaxation, perturbation theory with a field and Allen–Feldman sums in our DFT code (104 atoms): 959 s on 16 vCPUs (AMD EPYC)."]}